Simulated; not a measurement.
{"formula": "CaPd2F8", "space_group": "C2/m", "property": "band gap and magnetic moments under pressure", "method": {"name": "r²SCAN, from cells of slightly less and more volume with the shape and atoms relaxed, at 0 K", "program": "dft", "known_error": "In our tests of r²SCAN on nine mostly stiff crystals without moments, the gap's dE/d ln V was on average 1.0 eV from the measured one and its dE/dP 7 meV per GPa, though a soft crystal's error per GPa can be many times that, and those tests say nothing of a magnet's slopes."}, "notes": ["The remaining notes are on the crystal's structure and ground state.", "r²SCAN can choose the wrong magnetic order, or give one to a crystal that really has none."], "caution": "Some of these results are doubtful; see the notes after them.", "values": {"gap_slope_with_pressure_meV_per_GPa": -10.9, "gap_slope_with_log_volume_eV": 0.45, "least_direct_gap_slope_with_log_volume_eV": 0.41, "log_moment_slope_with_log_volume": 0.36, "hydrostatic_bulk_modulus_GPa": 41.4}, "structure": {"cell": {"a": 9.705, "b": 7.202, "c": 4.492, "beta": 93.79}, "sites": [["Ca", "2a", 0, 0, 0], ["Pd", "4i", 0.3821, 0, 0.7421], ["F", "4i", 0.1842, 0, 0.7299], ["F", "4i", 0.4102, 0, 0.2445], ["F", "8j", 0.1148, 0.2323, 0.2528]], "relaxed_in": "r²SCAN", "starting_structure": "a calculated one from the Alexandria database"}, "ground_state": {"method": "r²SCAN", "program": "dft", "energy_above_hull_meV_per_atom": 69, "band_gap_eV": 1.45, "magnetic_order": "antiferromagnetic"}, "notes_on_the_results": {"notes": ["With 2% less and more volume (steps of 0.02 in ln V), and the shape and atoms relaxed, in the same magnetic order, the pressure changes by +0.85 and −0.80 GPa, which is a bulk modulus of 41.4 GPa. Each 1% of volume changes a by 0.60%, b by 0.08% and c by 0.26%, and the angles too.", "The r²SCAN gap changes by −10 meV when squeezed and by +8 meV when stretched, so dE/d ln V is 0.45 eV and dE/dP is −10.9 meV per GPa.", "The least direct gap changes by −10 meV when squeezed and by +7 meV when stretched, so its dE/d ln V is 0.41 eV and its dE/dP is −9.9 meV per GPa.", "The integral of the spin density's size, which is 0.14 μB per atom, changes by −0.71% when squeezed and by +0.75% when stretched, so d ln m/d ln V is 0.36.", "A slope of under 1 eV in the volume is within the method's error, so even its sign is unsure.", "The remaining notes are on the crystal's structure and ground state.", "Without a U, the gap in r²SCAN of a compound with moments on an open d shell can be several times too narrow."]}, "run_times": {"this_property": ["r²SCAN relaxation in a fixed cell, 9 runs (22 atoms, 5×5×5 k-mesh, spin-polarised): from 21 s (2 steps) to 33 s (5 steps) on 16 vCPUs (AMD EPYC), summing to 3.9 min.", "r²SCAN single point with band energies, 3 runs (22 atoms, 5×5×5 k-mesh, bands at 55 k-points, spin-polarised): 21 to 25 s each on 16 vCPUs (AMD EPYC), summing to 70 s.", "Together these used 81 vCPU-minutes."]}}